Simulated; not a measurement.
{"series": "Capture at the (+2/+1) level of defects on a site of Y in bixbyite Y₂O₃", "what_changes": "the atom that is put in", "about": "These values are gathered from the members' own records, and the series may have further members that aren't given here. A pair of members is compared in the methods that have both. The methods disagree on it if two put it in opposite orders, each by more than any stated margin, and it's otherwise too close to tell if one is within that margin. Signs are counted likewise. A percentage is null where the mean size is within the margin. Agreement between methods doesn't show that they're right.", "quantities": [{"quantity": "the level above the valence band, in eV", "methods_and_checks": ["DFT, in supercells of 120 to 224 sites, with the screened hybrid HSE06, r²SCAN with 1/ε∞ of exact exchange (DD-r²SCAN), the middle-range hybrid HISS and plain r²SCAN. Each has its own band edges and its own curves, along the line between the two charges' minima. A small v is a vacancy. HSE06's levels passed their lab check, missing 55 measured ones, mostly in Si, Ge and GaN, by 0.13 eV on average (10% of the gap), while HISS's and r²SCAN's failed it. HSE06's differences within a host missed by 0.14 eV, nearly their own mean size, its only three in oxides were about 0.4 eV too shallow, and no gate oxide or silicon nitride was checked."], "members": [{"member": "v_Y", "note": "It lies on site 2 of Y's 2 kinds (6 O at a mean 2.28 Å in the crystal). Its own record has further notes. It's outside the gap in r²SCAN.", "HSE06": 0.68, "DD-r²SCAN": 1.49, "HISS": 1.31, "r²SCAN": -0.08}, {"member": "Al_Y", "note": "It lies on site 2 of Y's 2 kinds (6 O at a mean 2.28 Å in the crystal). Its own record has further notes. It's outside the gap in r²SCAN.", "HSE06": 0.63, "DD-r²SCAN": 1.38, "HISS": 1.16, "r²SCAN": -0.03}, {"member": "Si_Y", "note": "It lies on site 2 of Y's 2 kinds (6 O at a mean 2.28 Å in the crystal). Its own record has further notes.", "HSE06": 0.69, "DD-r²SCAN": 1.45, "HISS": 1.23, "r²SCAN": 0.03}, {"member": "Ti_Y", "note": "It lies on site 2 of Y's 2 kinds (6 O at a mean 2.28 Å in the crystal). Its own record has further notes. It's outside the gap in r²SCAN.", "HSE06": 0.4, "DD-r²SCAN": 1.12, "HISS": 0.9, "r²SCAN": -0.29}, {"member": "V_Y", "note": "It lies on site 2 of Y's 2 kinds (6 O at a mean 2.28 Å in the crystal).", "HSE06": 1.99, "DD-r²SCAN": 2.34, "HISS": 2.0, "r²SCAN": 1.61}, {"member": "Mn_Y", "note": "It lies on site 1 of Y's 2 kinds (6 O at a mean 2.28 Å in the crystal). Its own record has further notes.", "HSE06": 0.22, "HISS": 0.6}, {"member": "Fe_Y", "note": "It lies on site 1 of Y's 2 kinds (6 O at a mean 2.28 Å in the crystal). Its own record has further notes.", "HSE06": 0.59, "HISS": 0.76, "r²SCAN": 0.5}, {"member": "Co_Y", "note": "It lies on site 2 of Y's 2 kinds (6 O at a mean 2.28 Å in the crystal). Its own record has further notes. It's outside the gap in r²SCAN. The search for starts, in HSE06 or r²SCAN, met a state well under its own lowest Co_Y(+2), at this charge or another, in which the host had rearranged further or another defect had formed. That state wasn't taken as a start.", "DD-r²SCAN": 1.4, "HISS": 1.18, "r²SCAN": -0.04}, {"member": "Ni_Y", "note": "It lies on site 1 of Y's 2 kinds (6 O at a mean 2.28 Å in the crystal). Its own record has further notes. The search for starts, in HSE06 or r²SCAN, met a state well under its own lowest Ni_Y(+2), at this charge or another, in which the host had rearranged further or another defect had formed. That state wasn't taken as a start."}, {"member": "Cu_Y", "note": "It lies on site 2 of Y's 2 kinds (6 O at a mean 2.28 Å in the crystal). Its own record has further notes. It's outside the gap in r²SCAN.", "HSE06": 0.39, "DD-r²SCAN": 1.18, "HISS": 0.98, "r²SCAN": -0.23}, {"member": "Sb_Y", "note": "It lies on site 1 of Y's 2 kinds (6 O at a mean 2.28 Å in the crystal). +1 is never the stable charge.", "HSE06": 3.66, "DD-r²SCAN": 4.54, "HISS": 4.47, "r²SCAN": 2.86}, {"member": "Bi_Y", "note": "It lies on site 1 of Y's 2 kinds (6 O at a mean 2.28 Å in the crystal). +1 is never the stable charge.", "DD-r²SCAN": 2.68, "HISS": 2.59, "r²SCAN": 1.16}]}, {"quantity": "the mean of the two charges' relaxation energies, in eV", "methods_and_checks": ["DFT, in supercells of 120 to 224 sites, with the screened hybrid HSE06, r²SCAN with 1/ε∞ of exact exchange (DD-r²SCAN), the middle-range hybrid HISS and plain r²SCAN. Each has its own band edges and its own curves, along the line between the two charges' minima. A small v is a vacancy. These missed their lab check: 20 in HSE06, mostly in GaN, were too large by 0.17 eV on average (53% of their mean), as an offset and not a factor, though changes within a host were good to 28%."], "members": [{"member": "v_Y", "note": "It lies on site 2 of Y's 2 kinds (6 O at a mean 2.28 Å in the crystal). Its own record has further notes. r²SCAN's rests on an extended curve.", "HSE06": 1.14, "DD-r²SCAN": 1.36, "HISS": 1.42, "r²SCAN": 0.63}, {"member": "Al_Y", "note": "It lies on site 2 of Y's 2 kinds (6 O at a mean 2.28 Å in the crystal). Its own record has further notes. HSE06's and r²SCAN's rest on an extended curve.", "HSE06": 1.13, "DD-r²SCAN": 1.31, "HISS": 1.38, "r²SCAN": 0.67}, {"member": "Si_Y", "note": "It lies on site 2 of Y's 2 kinds (6 O at a mean 2.28 Å in the crystal). Its own record has further notes. r²SCAN's rests on an extended curve.", "HSE06": 1.18, "DD-r²SCAN": 1.35, "HISS": 1.4, "r²SCAN": 0.91}, {"member": "Ti_Y", "note": "It lies on site 2 of Y's 2 kinds (6 O at a mean 2.28 Å in the crystal). Its own record has further notes. HSE06's, DD-r²SCAN's, HISS's and r²SCAN's rest on an extended curve.", "HSE06": 1.27, "DD-r²SCAN": 1.5, "HISS": 1.59}, {"member": "V_Y", "note": "It lies on site 2 of Y's 2 kinds (6 O at a mean 2.28 Å in the crystal).", "HSE06": 1.36, "DD-r²SCAN": 1.43, "HISS": 1.48, "r²SCAN": 1.14}, {"member": "Mn_Y", "note": "It lies on site 1 of Y's 2 kinds (6 O at a mean 2.28 Å in the crystal). Its own record has further notes. HSE06's and DD-r²SCAN's rest on an extended curve. In HSE06 and DD-r²SCAN Mn_Y(+1) changes its electronic state on the way to the conduction band, probably as its remaining hole hops to the carrier's atom.", "HSE06": 1.24, "DD-r²SCAN": 1.37, "HISS": 1.31}, {"member": "Fe_Y", "note": "It lies on site 1 of Y's 2 kinds (6 O at a mean 2.28 Å in the crystal). Its own record has further notes. r²SCAN's rests on an extended curve.", "HSE06": 1.16, "DD-r²SCAN": 1.1, "HISS": 1.19, "r²SCAN": 1.15}, {"member": "Co_Y", "note": "It lies on site 2 of Y's 2 kinds (6 O at a mean 2.28 Å in the crystal). Its own record has further notes. r²SCAN's rests on an extended curve.", "HSE06": 1.1, "DD-r²SCAN": 1.28, "HISS": 1.33, "r²SCAN": 0.79}, {"member": "Ni_Y", "note": "It lies on site 1 of Y's 2 kinds (6 O at a mean 2.28 Å in the crystal). Its own record has further notes. HSE06's rests on an extended curve.", "HSE06": 1.14, "HISS": 1.1}, {"member": "Cu_Y", "note": "It lies on site 2 of Y's 2 kinds (6 O at a mean 2.28 Å in the crystal). Its own record has further notes. HSE06's and r²SCAN's rest on an extended curve.", "DD-r²SCAN": 1.29, "HISS": 1.35}, {"member": "Sb_Y", "note": "It lies on site 1 of Y's 2 kinds (6 O at a mean 2.28 Å in the crystal). +1 is never the stable charge.", "HSE06": 1.47, "DD-r²SCAN": 1.67, "HISS": 1.68, "r²SCAN": 1.35}, {"member": "Bi_Y", "note": "It lies on site 1 of Y's 2 kinds (6 O at a mean 2.28 Å in the crystal). +1 is never the stable charge.", "HSE06": 1.33, "HISS": 1.5, "r²SCAN": 1.18}]}, {"quantity": "the classical barrier to capturing an electron, in eV, where the level is in the gap and the curves give one under 2.5", "methods_and_checks": ["DFT, in supercells of 120 to 224 sites, with the screened hybrid HSE06, r²SCAN with 1/ε∞ of exact exchange (DD-r²SCAN), the middle-range hybrid HISS and plain r²SCAN. Each has its own band edges and its own curves, along the line between the two charges' minima. A small v is a vacancy. These missed their lab check: half of 16 in HSE06 were 0.12 to 2.3 eV where the measured activation energy is under 0.09, so a high one doesn't show that the real capture is slow."], "members": [{"member": "v_Y", "note": "It lies on site 2 of Y's 2 kinds (6 O at a mean 2.28 Å in the crystal). Its own record has further notes. HSE06's is over 2.5. HISS's rests on an extended curve."}, {"member": "Al_Y", "note": "It lies on site 2 of Y's 2 kinds (6 O at a mean 2.28 Å in the crystal). Its own record has further notes. HSE06's is over 2.5."}, {"member": "Si_Y", "note": "It lies on site 2 of Y's 2 kinds (6 O at a mean 2.28 Å in the crystal). Its own record has further notes. HSE06's is over 2.5."}, {"member": "Ti_Y", "note": "It lies on site 2 of Y's 2 kinds (6 O at a mean 2.28 Å in the crystal). Its own record has further notes. HSE06's is over 2.5."}, {"member": "V_Y", "note": "It lies on site 2 of Y's 2 kinds (6 O at a mean 2.28 Å in the crystal). HSE06's rests on an extended curve."}, {"member": "Mn_Y", "note": "It lies on site 1 of Y's 2 kinds (6 O at a mean 2.28 Å in the crystal). Its own record has further notes. HSE06's rests on an extended curve. In HSE06 Mn_Y(+1) changes its electronic state on the way to the conduction band, probably as its remaining hole hops to the carrier's atom."}, {"member": "Fe_Y", "note": "It lies on site 1 of Y's 2 kinds (6 O at a mean 2.28 Å in the crystal). Its own record has further notes. HSE06's is over 2.5."}, {"member": "Co_Y", "note": "It lies on site 2 of Y's 2 kinds (6 O at a mean 2.28 Å in the crystal). Its own record has further notes. HSE06's is over 2.5."}, {"member": "Ni_Y", "note": "It lies on site 1 of Y's 2 kinds (6 O at a mean 2.28 Å in the crystal). Its own record has further notes. HSE06's rests on an extended curve."}, {"member": "Cu_Y", "note": "It lies on site 2 of Y's 2 kinds (6 O at a mean 2.28 Å in the crystal). Its own record has further notes. HSE06's is over 2.5."}, {"member": "Sb_Y", "note": "It lies on site 1 of Y's 2 kinds (6 O at a mean 2.28 Å in the crystal). +1 is never the stable charge. HSE06's and r²SCAN's rest on an extended curve."}, {"member": "Bi_Y", "note": "It lies on site 1 of Y's 2 kinds (6 O at a mean 2.28 Å in the crystal). +1 is never the stable charge. HSE06's, DD-r²SCAN's, HISS's and r²SCAN's rest on an extended curve."}]}, {"quantity": "the classical barrier to capturing a hole, in eV, where the level is in the gap and the curves give one under 2.5", "methods_and_checks": ["DFT, in supercells of 120 to 224 sites, with the screened hybrid HSE06, r²SCAN with 1/ε∞ of exact exchange (DD-r²SCAN), the middle-range hybrid HISS and plain r²SCAN. Each has its own band edges and its own curves, along the line between the two charges' minima. A small v is a vacancy. These missed their lab check: half of 16 in HSE06 were 0.12 to 2.3 eV where the measured activation energy is under 0.09, so a high one doesn't show that the real capture is slow."], "members": [{"member": "v_Y", "note": "It lies on site 2 of Y's 2 kinds (6 O at a mean 2.28 Å in the crystal). Its own record has further notes. HSE06's and DD-r²SCAN's rest on an extended curve.", "HSE06": 0.05, "DD-r²SCAN": 0.01, "HISS": 0.0}, {"member": "Al_Y", "note": "It lies on site 2 of Y's 2 kinds (6 O at a mean 2.28 Å in the crystal). Its own record has further notes. HSE06's and DD-r²SCAN's rest on an extended curve.", "HSE06": 0.05, "DD-r²SCAN": 0.0, "HISS": 0.01}, {"member": "Si_Y", "note": "It lies on site 2 of Y's 2 kinds (6 O at a mean 2.28 Å in the crystal). Its own record has further notes. HSE06's, DD-r²SCAN's and r²SCAN's rest on an extended curve.", "HSE06": 0.05, "DD-r²SCAN": 0.0, "HISS": 0.0}, {"member": "Ti_Y", "note": "It lies on site 2 of Y's 2 kinds (6 O at a mean 2.28 Å in the crystal). Its own record has further notes. DD-r²SCAN's rests on an extended curve.", "DD-r²SCAN": 0.03}, {"member": "V_Y", "note": "It lies on site 2 of Y's 2 kinds (6 O at a mean 2.28 Å in the crystal).", "HISS": 0.09}, {"member": "Mn_Y", "note": "It lies on site 1 of Y's 2 kinds (6 O at a mean 2.28 Å in the crystal). Its own record has further notes. DD-r²SCAN's rests on an extended curve.", "DD-r²SCAN": 0.03}, {"member": "Fe_Y", "note": "It lies on site 1 of Y's 2 kinds (6 O at a mean 2.28 Å in the crystal). Its own record has further notes.", "HSE06": 0.06, "DD-r²SCAN": 0.0, "HISS": 0.02, "r²SCAN": 0.08}, {"member": "Co_Y", "note": "It lies on site 2 of Y's 2 kinds (6 O at a mean 2.28 Å in the crystal). Its own record has further notes. HSE06's and DD-r²SCAN's rest on an extended curve.", "HSE06": 0.04, "DD-r²SCAN": 0.01, "HISS": 0.0}, {"member": "Ni_Y", "note": "It lies on site 1 of Y's 2 kinds (6 O at a mean 2.28 Å in the crystal). Its own record has further notes. HISS's rests on an extended curve.", "HISS": 0.04}, {"member": "Cu_Y", "note": "It lies on site 2 of Y's 2 kinds (6 O at a mean 2.28 Å in the crystal). Its own record has further notes.", "DD-r²SCAN": 0.0, "HISS": 0.03}, {"member": "Sb_Y", "note": "It lies on site 1 of Y's 2 kinds (6 O at a mean 2.28 Å in the crystal). +1 is never the stable charge."}, {"member": "Bi_Y", "note": "It lies on site 1 of Y's 2 kinds (6 O at a mean 2.28 Å in the crystal). +1 is never the stable charge.", "r²SCAN": 0.0}]}]}